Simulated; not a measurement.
{"formula": "Cu2S2O7", "space_group": "C2/c", "property": "refractive index and optical absorption", "method": {"name": "r²SCAN by independent particles, moved to HSE06's gap, without excitons, local fields, phonons or spin–orbit coupling", "program": "dft", "known_error": "In our tests on 54 crystals with direct gaps over 1.2 eV, it missed the refractive index measured below the gap by 3% on average, while Abbe numbers were about a quarter too high, and absorption near the edge was often only half the measured."}, "notes": ["The onsets share the error of HSE06's gap. In our tests on 80 compounds of Cu or Ag, HSE06 missed the measured gap by 0.35 eV on average, and was usually too narrow.", "The remaining notes are on the crystal's structure and ground state.", "r²SCAN binds monovalent Cu in oxides too weakly against divalent Cu and the metal, by about 0.1 eV for each Cu atom in our test against measurement. So it makes Cu₂O unstable against CuO and Cu, though the real one is stable.", "r²SCAN puts Cu's and Ag's filled d levels too high, so such a compound's gap is typically 0.8 to 1.5 eV too narrow, and can close."], "structure": {"cell": {"a": 7.042, "b": 8.604, "c": 10.582, "beta": 111.82}, "sites": [["Cu", "8f", 0.1925, 0.0451, 0.0171], ["S", "8f", 0.2231, 0.183, 0.2984], ["O", "4e", 0, 0.2705, 0.25], ["O", "8f", 0.1453, 0.2093, 0.6052], ["O", "8f", 0.1982, 0.0311, 0.3519], ["O", "8f", 0.2358, 0.3314, 0.8262]], "relaxed_in": "r²SCAN", "starting_structure": "a calculated one from the Alexandria database"}, "values": {"refractive_index_at_long_wavelengths": 1.71, "electronic_permittivity": 2.92, "refractive_index_at_589_nm": 1.73, "refractive_index_at_589_nm_by_polarisation": {"along b": 1.73, "perpendicular to the ab plane": 1.73, "along a": 1.75}, "birefringence_at_long_wavelengths": 0.017, "birefringence_at_589_nm": 0.023, "abbe_number": 37, "onset_of_direct_absorption_at_1_per_μm_eV": 4.39, "onset_above_band_gap_eV": 0.62, "onset_of_direct_absorption_at_10_per_μm_eV": 5.06, "direct_absorption_at_589_nm_per_μm": 0, "efficiency_of_an_ideal_solar_cell_0.5_μm_thick_by_direct_absorption_percent": 0.0}, "ground_state": {"method": "r²SCAN", "program": "dft", "energy_above_hull_meV_per_atom": 159, "magnetic_order": "none"}, "notes_on_the_results": {"notes": ["Every transition is moved up by 1.58 eV, which makes the least direct gap 3.91 eV, as in HSE06. The band gap in HSE06 is 3.77 eV, and without phonons nothing is absorbed between the two.", "The transition across r²SCAN's least direct gap, at Γ, is forbidden or nearly so: its Kane energy 2|p|²/m is under 0.01 eV. No transition at that point up to 3.0 eV higher has a mean Kane energy of 1 eV.", "Direct absorption that is under 1 per μm, but can still matter in a thick piece, begins at the least direct gap of 3.91 eV.", "Some polarisation reaches 1 per μm at 4.28 eV, and at 4.49 eV all of them do, a spread of 0.21 eV. The first polarisation lies at 3° from a and the last at 10° from c, 81° apart.", "Up to 11 eV, the mean ε₂, smoothed by 0.1 eV, has peaks of 1.8 at 8.0 eV and 2.5 at 10.3 eV.", "The remaining notes are on the crystal's structure and ground state.", "Another structure of this formula, one built by analogy with a form of Ag₂S₂O₇, in space group P-1, lies 12 meV per atom below the crystal."]}, "run_times": {"this_property": ["HSE06 single point with band energies (22 atoms, 45 k-points, bands at 6 k-points): 30 s on 16 vCPUs (AMD EPYC).", "r²SCAN single point with independent-particle optics (22 atoms, 75 k-points, 157 bands, k·p interpolation between the k-points): 76 s on 4 vCPUs (AMD EPYC).", "r²SCAN single point with independent-particle optics (22 atoms, 75 k-points, 1 k-point for the optics, 32 empty bands): 31 s on 4 vCPUs (AMD EPYC).", "Together these used 15 vCPU-minutes."]}}